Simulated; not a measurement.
{"formula": "AuCl", "space_group": "I4_1/amd", "property": "point defect", "of": {"defect": "interstitial H"}, "method": {"name": "HSE06 supercell at one k-point, with the atoms held where r²SCAN+rVV10 left them after a search in PBEsol, and corrected for its size", "program": "VASP 6.6.1, with our DFT code for the band gap and the permittivities, and pydefect 0.10.1 for the correction", "known_error": "Hydrogen's levels were 0.09 eV from measured ones on average in eight semiconductors; it binds localised holes less deeply than our study in r²SCAN, by up to 2 eV in the widest gaps."}, "notes": ["Charges from +1 to −1 were calculated, in a supercell of 48 atoms whose images lie 10.9 Å apart. There, at one mean-value k-point, away from Γ, VASP relaxed twelve defect structures with PBEsol, and then, with r²SCAN+rVV10, the best at each charge that the defect held. A relaxation stops, often at its first step in the second functional, once it is predicted to gain under 4 meV more in the first or 8 meV in the second, and that gain is counted. One that runs out of steps may have up to 50 meV left. The size correction (after Kumagai and Oba) uses a static permittivity of 5.6 to 5.7 by axis.", "Only the nearest neighbours are listed, so longer bonds may be left out.", "The remaining notes are on the crystal's structure and ground state.", "In our tests on compounds of Rh, Ir, Pd, Pt or Au with oxygen or a halogen, the gap in r²SCAN+rVV10 was typically 30 to 50% narrower than HSE06's, which may itself be too wide.", "With spin–orbit coupling a gap in r²SCAN+rVV10 is usually too narrow, so it needn't be nearer the real one than the gap without."], "structure": {"origin_choice": 2, "cell": {"a": 6.723, "c": 8.588}, "sites": [["Au", "8c", 0, 0, 0], ["Cl", "8e", 0, 0.25, 0.1844]], "relaxed_in": "r²SCAN+rVV10", "starting_structure": "a calculated one from the Materials Project"}, "values": {"host_band_gap_eV": 2.15, "stable_charges": [1, -1], "further_charges_may_be_stable": true, "transition_levels": [{"charges": "+1/-1", "above_valence_band_eV": 0.89, "below_conduction_band_eV": 1.26}]}, "ground_state": {"method": "r²SCAN+rVV10", "program": "our DFT code", "energy_above_hull_meV_per_atom": 9, "magnetic_order": "none"}, "notes_on_the_results": {"notes": ["VASP then ran HSE06 on four of the defect's structures and on the perfect cell, with the atoms held. Those are the states that were stable in r²SCAN or might become so, and the hybrid hasn't tested any other charge. The valence-band top is the perfect cell's highest level, moved by r²SCAN's step from its k-point to the true top, and the gap of 2.1 eV is HSE06's by our DFT code. These values leave out spin–orbit coupling, which narrows the ground state's gap by 0.36 eV.", "As the Fermi level rises through the gap, the defect's charge goes from +1 to −1. (+1/−1) lies 0.89 eV above the valence-band top and 1.26 eV below the conduction-band bottom. It takes more than one electron at once, but there the charge 0 lies 0.03 eV higher, so near that a negative U isn't shown.", "Counting from the valence-band top, the study from r²SCAN+rVV10's energies, in the same gap, has (+1/0) at 0.85 eV; (0/−1) at 0.94 eV. That study's energy at a charge of 0 isn't plain r²SCAN's, whose self-interaction tends to spread a carrier. The trapped hole's energy is taken from its orbital, as calculated in the same structure without that carrier.", "At a charge of +1, it has 2 Au at 1.72 Å. At a charge of −1, it has 2 Au at 1.69 to 1.73 Å, and one Au atom has moved 1.3 Å off its site.", "With self-interaction taken out, the study in r²SCAN traps a hole 0.94 eV from the valence-band top, at a charge of 0. Methods can differ by half an eV or more on such a carrier, even on one structure."]}, "run_times": {"this_property": ["Our DFT code, r²SCAN single point, 2 runs (8 atoms): 6 s (75 k-points) and 8 s (192 k-points) on 4 vCPUs (AMD EPYC).", "Our DFT code, r²SCAN single point with band energies, 2 runs (8 atoms, 75 k-points): 6 s (bands at 3 k-points) and 9 s (bands at 59 k-points) on 4 vCPUs (AMD EPYC).", "Our DFT code, HSE06 single point with band energies (8 atoms, 75 k-points, bands at 1 k-point): 33 s on 16 vCPUs (AMD EPYC).", "Our DFT code, r²SCAN single point with band energies (8 atoms, 5×5×5 k-mesh, bands at 4 k-points): 6 s on 4 vCPUs (AMD EPYC).", "Our DFT code, r²SCAN DFPT Γ-point phonons, permittivity and Born charges with their ground state (8 atoms, 72 k-points, 6×6×6 k-mesh for the density and further k-points of its own for the field's response): 42 s on 16 vCPUs (AMD EPYC).", "pydefect, finite-size charge corrections, 19 runs: 2 to 4 s each on 4 vCPUs, summing to 44 s.", "Its runs, timed or not, include those on the perfect crystal, and the semilocal search for the defect's structures."]}}